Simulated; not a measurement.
{"formula": "NbRuPd", "space_group": "C2/m", "property": "optical response and colour of a metal", "method": {"name": "r²SCAN", "program": "dft", "known_error": "In our tests on 21 metals, its reflectance near 633 nm missed the measured one by 4 percentage points in the median, but by 19 to 28 in copper, TiN and AuAl₂, and in an earlier test by 38 in VN."}, "notes": ["The spectrum is that of independent particles, without local fields or spin–orbit coupling. The free electrons' damping isn't calculated, but taken as 0.1 eV. The transitions between bands are smeared by 0.1 eV, and their lifetimes, which would smooth peaks and dips, are left out.", "A reflectance is a flat surface's at normal incidence, and the colour is that of its mirror reflection in daylight. They and ε are means over polarisations. The film is free-standing and has that mean ε, and the sunlight is AM1.5G. The sphere is far smaller than the wavelength, and a value for a range is a mean over photon energy. The dip is the lowest clear local minimum from 390 to 750 nm, and its place is only rough.", "The lowest plasmon is taken as the first energy at which ε₁ rises through zero with an ε₂ under 2, or under 5 if that zero is sharp. The strongest peak of energy loss can lie far higher. Over 8 eV ε₁ often grazes zero, so the plasmon can be many eV wide, and another zero could have counted. Its energy hasn't been tested against measurement."], "structure": {"cell": {"a": 8.529, "b": 4.132, "c": 5.346, "beta": 101.7}, "sites": [["Nb", "4i", 0.3409, 0, 0.1988], ["Ru", "4i", 0.3258, 0, 0.7007], ["Pd", "2a", 0, 0, 0], ["Pd", "2c", 0, 0, 0.5]], "relaxed_in": "r²SCAN", "starting_structure": "a calculated one from the Alexandria database"}, "values": {"unscreened_plasma_energy_of_free_electrons_eV": 4.5, "least_unscreened_plasma_energy_over_polarisations_eV": 3.6, "polarisation_of_plasmon_and_onset": "in the direction in which the crystal conducts best", "lowest_plasmon_eV": 10.5, "interband_onset_eV": null, "reflectance_percent": {"450 nm": 59, "550 nm": 60, "633 nm": 62, "650 nm": 62}, "permittivity_at_633_nm": {"ε1": 4.5, "ε2": 38}, "dip_in_reflectance": {"wavelength_nm": 470, "reflectance_percent": 59}, "interband_ε2": {"0.5 eV": 65, "0.75 eV": 46, "1 eV": 49, "1.25 eV": 42, "1.5 eV": 36, "2 eV": 36, "3 eV": 30, "5 eV": 10}, "colour_CIELAB": {"L*": 82, "a*": 1, "b*": 1, "C*": 1}, "sunlight_absorbed_by_an_opaque_piece_percent": 38, "daylight_through_a_10_nm_film_percent": 12, "width_of_hyperbolic_range_eV": 0.0, "absorption_of_a_small_sphere_in_water_um2_per_um3": {"400 to 700 nm": 8.0, "700 to 1350 nm": 3.3}, "mean_interband_ε2_from_800_to_2500_nm": 46}, "ground_state": {"method": "r²SCAN", "program": "dft", "energy_above_hull_meV_per_atom": 77, "magnetic_order": "none"}, "notes_on_the_results": {"notes": ["The free electrons' plasma energy is 4.50 eV (5.6 at 3° from c, 4.1 nearly perpendicular to the bc plane and 3.6 along b). The plasmon is given for light polarised in the direction in which the crystal conducts best. That polarisation's ε₁ first rises through zero at 1.11 eV, but with an ε₂ of 34 that is too damped to count as a plasmon. The lowest zero that is sharp, or has little loss, is the plasmon at 10.50 eV.", "For light polarised in the direction in which the crystal conducts best, the ε₂ of the transitions between bands is already over 1 at 0.3 eV, the lowest energy that is looked at, so no onset is given. A clear window, in which it stays under 1 just above the plasmon, is looked for only where the plasmon lies under 5 eV.", "The absorption of a small sphere of it in water has no strong, clear peak between 0.5 and 5 eV, but rises to 40 μm² per μm³ by 5 eV. The sphere's plasmon needs ε₁ near −3.5 and a small ε₂.", "From 0.41 eV to 1.11 eV, ε₁ is negative for one polarisation and positive for another, and that is the widest of several such stretches. But to count as hyperbolic it has to be larger in size than ε₂ in both, and no such range is 0.05 eV wide. Within that stretch it comes nearest at 0.80 eV, where ε is −17 + 42i at 6° from c and 22 + 61i along b."]}, "run_times": {"this_property": ["r²SCAN single point with independent-particle optics (6 atoms, 672 k-points, 336-point k-mesh for the optics, 107 bands, k·p interpolation between the k-points): 2.9 min on 4 vCPUs (Intel Xeon)."]}}